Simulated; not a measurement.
{"formula": "La3Ga3Al2SnO14", "space_group": "P321", "property": "phonon spectrum", "method": {"name": "harmonic phonons by finite displacements in r²SCAN", "program": "The DFT code for the forces and phonopy 4.13 for the interpolation, with our own scripts for the force constants and sums", "known_error": "In our tests of r²SCAN on insulators without moments, the highest optical frequency at Γ, without any longitudinal shift, was typically 1.3% from the measured one (91 crystals) and the entropy at 298 K 1.2% (62), with nine in ten within about 6 and 4%, but one soft polar mode was 30% too low."}, "notes": ["The force constants are from frozen waves at 4 distinct wavevectors, on a superlattice that is at least 10 Å across.", "The LO–TO splitting is from Born charges and ε∞ found by perturbation theory with r²SCAN.", "The optical frequencies at Γ are without the shift of the longitudinal modes.", "The sums over the modes are given whether or not the crystal survives to each temperature, and leave out anharmonicity and thermal expansion.", "An instability between the calculated wavevectors could be missed, as could a weak one to a uniform strain.", "The Debye temperature is that of a Debye spectrum with the same mean frequency, and can lie far from the usual one, which rests on the sound waves.", "The dispersion's lines are in the reciprocal axes of the conventional cell, and run from Γ up to the wave that doubles the primitive cell. A point with * is interpolated, which is least sure for the lowest branches, and can make a real mode imaginary. At ζ = 0 the longitudinal modes have their shift for that direction.", "The values leave out spin–orbit coupling.", "The remaining notes are on the crystal's structure and ground state.", "The gap in r²SCAN is typically 20 to 30% too narrow, by our tests."], "caution": "Some of these results are doubtful; see the notes after them.", "structure": {"cell": {"a": 8.248, "c": 5.129}, "sites": [["La", "3e", 0.4299, 0, 0], ["Ga", "3f", 0.7525, 0, 0.5], ["Al", "2d", "1/3", "2/3", 0.4638], ["Sn", "1a", 0, 0, 0], ["O", "2d", "1/3", "2/3", 0.8024], ["O", "6g", 0.0857, 0.2286, 0.7603], ["O", "6g", 0.1529, 0.6877, 0.3126]], "relaxed_in": "r²SCAN", "starting_structure": "a calculated one from the Materials Project"}, "values": {"has_imaginary_modes": null, "highest_frequency_cm-1": 840, "optical_frequencies_at_gamma_cm-1": [9, 85, 85, 99, 99, 104, 111, 111, 116, 134, 134, 142, 158, 158, 182, 194, 195, 195, 205, 205, 228, 233, 235, 235, 251, 251, 265, 284, 284, 298, 307, 307, 312, 318, 318, 344, 386, 386, 394, 394, 451, 451, 492, 492, 505, 517, 517, 548, 552, 576, 576, 577, 622, 622, 629, 690, 690, 698, 732, 734, 749, 749, 795, 795, 806, 820], "highest_longitudinal_frequency_at_gamma_cm-1": 840, "frequencies_at_zone_boundary_cm-1": {"M": [53, 54, 59, 68, 70, 78, 83, 95, 101, 113, 121, 132, 134, 141, 152, 162, 168, 176, 176, 193, 200, 207, 208, 215, 238, 238, 246, 259, 273, 273, 282, 285, 296, 300, 305, 309, 318, 318, 341, 386, 403, 405, 432, 439, 446, 500, 503, 508, 520, 549, 552, 553, 567, 572, 578, 624, 629, 647, 695, 697, 699, 733, 734, 747, 776, 789, 813, 815, 820], "A": [68, 68, 85, 85, 92, 92, 97, 103, 112, 112, 118, 128, 128, 128, 140, 140, 173, 173, 184, 184, 186, 200, 214, 229, 229, 237, 237, 242, 242, 245, 255, 255, 283, 290, 319, 319, 336, 336, 366, 389, 389, 416, 416, 457, 457, 501, 501, 515, 524, 524, 524, 543, 543, 543, 588, 626, 626, 672, 682, 682, 722, 749, 749, 764, 778, 789, 789, 811, 837], "L": [70, 76, 77, 81, 90, 95, 99, 101, 111, 115, 116, 122, 138, 144, 146, 161, 171, 177, 182, 182, 191, 202, 207, 216, 217, 220, 221, 244, 246, 252, 277, 282, 286, 287, 298, 323, 331, 341, 355, 400, 404, 414, 417, 444, 462, 478, 494, 518, 524, 524, 527, 532, 555, 570, 581, 628, 631, 639, 684, 692, 726, 749, 762, 771, 773, 783, 797, 811, 818]}, "dispersion_cm-1": {"(ζ, 0, 0)": {"ζ = 0": [0, 0, 0, 9, 85, 95, 99, 100, 104, 111, 117, 117, 134, 142, 145, 158, 163, 182, 194, 195, 203, 205, 219, 228, 233, 235, 241, 251, 265, 275, 284, 289, 297, 307, 309, 312, 318, 322, 344, 386, 389, 394, 428, 451, 454, 492, 505, 510, 517, 544, 548, 552, 576, 576, 577, 622, 629, 652, 690, 698, 698, 732, 734, 749, 773, 795, 806, 818, 820], "ζ = 1/4*": [25, 31, 35, 62, 82, 86, 89, 96, 105, 109, 116, 125, 138, 140, 154, 160, 165, 177, 189, 191, 201, 205, 211, 222, 236, 239, 247, 250, 271, 275, 282, 288, 293, 306, 308, 310, 318, 318, 343, 386, 395, 401, 431, 446, 450, 496, 504, 510, 519, 547, 549, 553, 572, 574, 578, 623, 629, 650, 693, 696, 699, 732, 734, 748, 774, 792, 810, 817, 820], "ζ = 1/2": [53, 54, 59, 68, 70, 78, 83, 95, 101, 113, 121, 132, 134, 141, 152, 162, 168, 176, 176, 193, 200, 207, 208, 215, 238, 238, 246, 259, 273, 273, 282, 285, 296, 300, 305, 309, 318, 318, 341, 386, 403, 405, 432, 439, 446, 500, 503, 508, 520, 549, 552, 553, 567, 572, 578, 624, 629, 647, 695, 697, 699, 733, 734, 747, 776, 789, 813, 815, 820]}, "(ζ, ζ, 0)": {"ζ = 0": [0, 0, 0, 9, 85, 95, 99, 100, 104, 111, 117, 117, 134, 142, 145, 158, 163, 182, 194, 195, 203, 205, 219, 228, 233, 235, 241, 251, 265, 275, 284, 289, 297, 307, 309, 312, 318, 322, 344, 386, 389, 394, 428, 451, 454, 492, 505, 510, 517, 544, 548, 552, 576, 576, 577, 622, 629, 652, 690, 698, 698, 732, 734, 749, 773, 795, 806, 818, 820], "ζ = 1/3*": [41, 41, 60, 75, 77, 77, 90, 103, 103, 121, 121, 128, 141, 141, 143, 150, 170, 177, 177, 195, 195, 206, 206, 207, 240, 240, 258, 266, 266, 273, 283, 283, 295, 299, 299, 308, 319, 319, 340, 398, 398, 400, 435, 440, 440, 504, 505, 505, 521, 550, 550, 554, 568, 568, 580, 629, 634, 634, 695, 700, 700, 733, 733, 745, 783, 783, 814, 814, 819], "ζ = 1/2": [53, 54, 59, 68, 70, 78, 83, 95, 101, 113, 121, 132, 134, 141, 152, 162, 168, 176, 176, 193, 200, 207, 208, 215, 238, 238, 246, 259, 273, 273, 282, 285, 296, 300, 305, 309, 318, 318, 341, 386, 403, 405, 432, 439, 446, 500, 503, 508, 520, 549, 552, 553, 567, 572, 578, 624, 629, 647, 695, 697, 699, 733, 734, 747, 776, 789, 813, 815, 820]}, "(0, 0, ζ)": {"ζ = 0": [0, 0, 0, 63, 85, 85, 99, 99, 111, 111, 116, 117, 134, 134, 145, 158, 158, 190, 194, 195, 195, 205, 205, 228, 235, 235, 244, 251, 251, 265, 284, 284, 299, 307, 307, 318, 318, 344, 348, 386, 386, 394, 394, 451, 451, 492, 492, 506, 517, 517, 552, 576, 576, 577, 582, 622, 622, 671, 690, 690, 698, 734, 749, 749, 777, 795, 795, 820, 840], "ζ = 1/4*": [46, 48, 75, 78, 88, 90, 102, 106, 107, 116, 116, 122, 123, 131, 140, 159, 162, 167, 176, 188, 190, 205, 210, 228, 234, 235, 236, 247, 253, 265, 267, 268, 285, 302, 315, 325, 330, 331, 361, 383, 390, 401, 409, 443, 473, 477, 504, 507, 520, 521, 546, 548, 548, 574, 590, 622, 628, 672, 677, 694, 711, 748, 749, 750, 778, 791, 793, 816, 839], "ζ = 1/2": [68, 68, 85, 85, 92, 92, 97, 103, 112, 112, 118, 128, 128, 128, 140, 140, 173, 173, 184, 184, 186, 200, 214, 229, 229, 237, 237, 242, 242, 245, 255, 255, 283, 290, 319, 319, 336, 336, 366, 389, 389, 416, 416, 457, 457, 501, 501, 515, 524, 524, 524, 543, 543, 543, 588, 626, 626, 672, 682, 682, 722, 749, 749, 764, 778, 789, 789, 811, 837]}}, "density_of_states": {"bin_width_cm-1": 50, "percent_of_modes": [1, 10, 10, 10, 9, 9, 6, 3, 5, 3, 8, 5, 4, 3, 4, 5, 4]}, "mean_frequency_cm-1": 370, "mean_frequency_by_element_cm-1": {"La": 125, "Ga": 249, "Al": 489, "Sn": 216, "O": 443}, "debye_temperature_of_the_mean_frequency_K": 710, "widest_gap_cm-1": 31, "branch_groups": [{"branches": 39, "range_cm-1": [0, 366], "kinetic_energy_percent": {"O": 46, "La": 23, "Ga": 20}}, {"branches": 16, "range_cm-1": [383, 590], "kinetic_energy_percent": {"O": 81, "Al": 12}}, {"branches": 14, "range_cm-1": [621, 840], "kinetic_energy_percent": {"O": 81, "Al": 15}}], "zero_point_energy_meV_per_atom": 68.9, "vibrational_free_energy_meV_per_atom": {"50 K": 69, "100 K": 67, "200 K": 57, "298 K": 39, "600 K": -49, "1000 K": -221}, "vibrational_entropy_J_per_K_mol_atoms": {"50 K": 1.7, "100 K": 5.6, "200 K": 13.6, "298 K": 20.3, "600 K": 35.1, "1000 K": 47.1}, "isochoric_heat_capacity_J_per_K_mol_atoms": {"50 K": 3.5, "100 K": 8.3, "200 K": 14.9, "298 K": 18.7, "600 K": 22.9, "1000 K": 24.2}, "isochoric_specific_heat_at_298_K_J_per_g_K": 0.42, "mean_on_site_force_constant_N_per_m": {"La": 171, "Ga": 361, "Al": 472, "Sn": 458, "O": 230}, "rms_displacement_along_one_axis_at_298_K_Å": null, "rms_displacement_along_one_axis_at_0_K_Å": null, "rms_displacement_by_axis_at_298_K_Å": null}, "ground_state": {"method": "r²SCAN", "program": "dft", "energy_above_hull_meV_per_atom": 17, "magnetic_order": "none"}, "notes_on_the_results": {"notes": ["The mode of 9 cm⁻¹ at Γ is within the calculation's noise of zero, and so might be imaginary.", "The zone's boundary is listed only where a wave doubles the cell. The softest mode there has 54% of its kinetic energy on La, 17% on Ga and 17% on O.", "A mode at Γ or on the zone's boundary is too soft, beside the calculation's noise, to be sure of its frequency or that it's real, so the displacements are unsettled and may be far off, and the sums at 50 to 200 K are less sure than the rest."]}, "run_times": {"this_property": ["r²SCAN single point (23 atoms, 72 k-points): 26 s on 4 vCPUs (AMD EPYC).", "r²SCAN single point, 109 runs: from 7 s (23 atoms, 72 k-points) to 57 s (46 atoms, 36 k-points) on 16 vCPUs (AMD EPYC), summing to 49 min.", "r²SCAN DFPT permittivity and Born charges with their ground state (23 atoms, 36 k-points, further k-points of its own for the field's response): 10 s on 16 vCPUs (AMD EPYC).", "phonopy, phonon spectrum and thermal properties from given force constants (23 atoms): 6 s on 4 vCPUs (AMD EPYC).", "phonopy, phonon density of states from given force constants (23 atoms): 3 s on 4 vCPUs (AMD EPYC).", "phonopy, phonon dispersion from given force constants (23 atoms): 2 s on 4 vCPUs (AMD EPYC).", "Together these used 13 vCPU-hours."]}}